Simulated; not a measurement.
{"formula": "ScHf2ZrAs4", "space_group": "P2/m", "property": "Bader charges", "method": {"name": "r²SCAN, with Bader's analysis of the density", "program": "our DFT code", "known_error": "In our tests on over 100 crystals, our DFT code's and VASP's mean charges of an element differed by 0.01 e in the median, and by about 0.3 e at most, in perchlorates, where our DFT code's match a calculation with all the electrons."}, "notes": ["A Bader charge is not an oxidation state: in a salt it's usually smaller, and in an alloy it also counts how the atoms share the space.", "Our own script averages the atoms' charges, and gives any maximum of the density on a bond between two like atoms of a non-metal or metalloid to those atoms.", "Electrons between the atoms, as in an electride, count as an atom's unless the density has a maximum there.", "The values leave out spin–orbit coupling."], "structure": {"cell": {"a": 6.648, "b": 3.832, "c": 6.655, "beta": 109.36}, "sites": [["Sc", "1a", 0, 0, 0], ["Hf", "1e", 0.5, 0.5, 0], ["Hf", "1g", 0.5, 0, 0.5], ["Zr", "1f", 0, 0.5, 0.5], ["As", "2m", 0.2532, 0, 0.7527], ["As", "2n", 0.2522, 0.5, 0.2492]], "relaxed_in": "r²SCAN", "starting_structure": "a calculated one from the Alexandria database"}, "values": {"mean_charges_e": {"Sc": 1.62, "Hf": 1.76, "Zr": 1.68, "As": -1.7}, "mean_basin_volumes_Å3": {"Sc": 11.0, "Hf": 14.2, "Zr": 14.5, "As": 26.5}}, "ground_state": {"method": "r²SCAN", "program": "our DFT code", "energy_above_hull_meV_per_atom": 43, "magnetic_order": "none"}, "run_times": {"this_property": ["Our DFT code, r²SCAN single point with Bader charges (8 atoms, 560 k-points): 18 s on 16 vCPUs (AMD EPYC)."]}}